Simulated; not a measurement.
{"formula": "NdNpO4", "space_group": "R-3m", "property": "refractive index and optical absorption", "method": {"name": "r²SCAN by independent particles, moved to HSE06's gap, without excitons, local fields, phonons or spin–orbit coupling", "program": "Our DFT code (and our DFT code for the ground state's spin–orbit coupling)", "known_error": "We have no test on magnets or with 4f electrons held in the core, and in our tests on 54 other crystals with direct gaps over 1.2 eV, it missed the refractive index measured below the gap by 3% on average."}, "notes": ["Spin–orbit coupling, which is left out, splits a partly filled f shell, and may change the gap and this spectrum markedly.", "The onsets share the error of HSE06's gap. We have no test on such magnets, and in our tests on four magnetic dioxides of actinides HSE06 missed the measured gap by 0.3 eV on average.", "Coordinates of k are in the reciprocal axes of the conventional cell.", "The remaining notes are on the crystal's structure and ground state.", "Nd is calculated as trivalent, with its 4f electrons held in the core, so their moment and levels are left out. Its PAW file is pslibrary's, regenerated with an added f projector that was set by agreement with VASP.", "A partly filled 5f shell has several states in r²SCAN, and a calculation can end in one that is up to 0.1 eV per atom above the lowest, with another gap and another ranking of the magnetic orders.", "The ground state's moments on neptunium are the spins alone, without the orbital moments that spin–orbit coupling brings. The real moments on neptunium, and their order, may be quite different, or they may vanish.", "r²SCAN puts the filled 5f levels of neptunium too high and the empty ones too low, so the real gap may be much wider than r²SCAN's, as it was by 1.5 to 2 eV in our tests of three dioxides.", "With spin–orbit coupling a gap in r²SCAN is usually too narrow, so it needn't be nearer the real one than the gap without.", "r²SCAN can choose the wrong magnetic order, or give one to a crystal that really has none."], "caution": "The crystal's structure or ground state is in some doubt; see the notes after the results.", "structure": {"cell": {"a": 3.91, "c": 18.325}, "sites": [["Nd", "3a", 0, 0, 0], ["Np", "3b", 0, 0, 0.5], ["O", "6c", 0, 0, 0.1345], ["O", "6c", 0, 0, 0.3844]], "relaxed_in": "r²SCAN", "starting_structure": "a calculated one from the Open Quantum Materials Database"}, "values": {"refractive_index_at_long_wavelengths": 2.26, "electronic_permittivity": 5.12, "refractive_index_at_589_nm": 2.39, "refractive_index_at_589_nm_by_polarisation": {"across c": 2.41, "along c": 2.34}, "birefringence_at_long_wavelengths": 0.047, "birefringence_at_589_nm": 0.088, "abbe_number": null, "onset_of_direct_absorption_at_1_per_μm_eV": 2.62, "onset_above_band_gap_eV": 0.28, "onset_of_direct_absorption_at_10_per_μm_eV": 2.92, "direct_absorption_at_589_nm_per_μm": 0, "efficiency_of_an_ideal_solar_cell_0.5_μm_thick_by_direct_absorption_percent": 9.4}, "ground_state": {"method": "r²SCAN", "program": "Our DFT code, and our DFT code for spin–orbit coupling", "energy_above_hull_meV_per_atom": 0, "magnetic_order_without_4f_moments": "ferromagnetic", "kind_of_order_is_decided_in_this_method": false}, "notes_on_the_results": {"notes": ["Every transition is moved up by 1.82 eV, which makes the least direct gap 2.48 eV, as in HSE06. The band gap in HSE06 is 2.34 eV, and without phonons nothing is absorbed between the two.", "The transition across r²SCAN's least direct gap, at a point near k = (0.02, 0, 0.74), is forbidden or nearly so: its Kane energy 2|p|²/m is under 0.01 eV. No transition at that point up to 3.0 eV higher has a mean Kane energy of 1 eV.", "Some polarisation reaches 1 per μm at 2.56 eV, and at 2.80 eV all of them do, a spread of 0.24 eV. By axis, it is first reached at 2.58 eV across c and 2.78 eV along c.", "Up to 9 eV, the mean ε₂, smoothed by 0.1 eV, has peaks of 2.4 at 3.3 eV, 4.2 at 5.7 eV, 4.6 at 6.7 eV and 3.7 at 8.3 eV.", "The mean index rises by 0.1744 from 656 to 486 nm, for an Abbe number of 7.9, which doesn't count, since the crystal absorbs at or near those wavelengths.", "The mean indices, the absorption, its onsets and the efficiency are from n and k averaged over the three principal polarisations, whose permittivities are the eigenvalues of the complex tensor. The electronic permittivity is the mean of those eigenvalues in the static limit, and so needn't be the mean index squared. At 589 nm the three polarisations have indices of 2.34, 2.40 and 2.42. The calculated state has less symmetry than the space group, so the principal polarisations aren't those that the space group singles out, and this spectrum is that of one domain. A figure across c is from ε averaged over that plane.", "Sunlight (AM1.5G) offers 8.4 mA/cm² above the band gap of 2.34 eV, of which a film 500 nm thick on a mirror, with no reflection at its front, absorbs 5.0 by direct transitions. With only the radiative loss of a perfect absorber with that gap, a film's efficiency would be 9.4%. That is as uncertain as the absorption near the edge.", "The shift exceeds the gap that it corrects, so the strength of the absorption near the edge is uncertain. Where that absorption is strong, the index is uncertain too, even at long wavelengths. In a magnet one shift for all transitions is crude, and those within an ion's own shell, which colour many such crystals, are missing. Its magnetic order, with its orbitals, has less symmetry than the given structure, and so adds to any difference between polarisations. Domains, or warmth, would average that part out. With Np, spin–orbit coupling could lower the edge by anything from almost nothing to about 1.2 eV, and no value from this spectrum is corrected for that. If p, d or f levels of Np form a band edge, spin–orbit coupling mixes them, which can brighten a weak or forbidden transition, though not one that parity forbids, and can shrink the spread between polarisations. The 4f electrons of Nd are held in the core, so every transition from or to them is missing, and the real crystal can absorb light below these onsets. r²SCAN misplaces the f levels of Np, so the transitions from or to them are unreliable.", "The order of its orbitals, or a slight distortion, splits polarisations that the given structure makes alike, so the spread of the onsets is unsure, and the birefringence may owe something to that order.", "The remaining notes are on the crystal's structure and ground state.", "Learned potentials relaxed some other structures of this formula and put them higher, and DFT didn't calculate them, so one may still be lower.", "The gap depends on the magnetic order: on the k-points of the final runs in r²SCAN, an order with opposed spins at +5.7 meV per Np has a gap about 0.5 eV wider than the given order's.", "A distortion to a lower symmetry strains the crystal by up to 1.5% and shifts atoms by up to 0.02 Å, which is averaged out in the structure that is given.", "The earlier builds can't add it with PAW files that hold 4f electrons in the core. The runs started from the ground state's moments, but not from its filling of the f orbitals, and may have ended in another. The two runs' gaps are 0.49 eV with the coupling and 0.61 eV without it, and the gap that is given adds that change to the ground state's own. The run with the coupling was started afresh, and also from the state without it. They ended up to 5.9 meV per atom apart, and the lowest is given, though there may be lower states. The spins' common axis was held where it started, and another may be lower in energy."]}, "run_times": {"this_property": ["Our DFT code, HSE06 single point with band energies, 2 runs (6 atoms, 96 k-points, bands at 3 k-points, spin-polarised): 79 s to 6.5 min each on 16 vCPUs.", "Our DFT code, PBEsol+U single point, 2 runs (6 atoms, 32 k-points, spin-polarised): 10 to 22 s each on 4 vCPUs (Intel Xeon).", "Our DFT code, PBEsol+U search for the lowest filling of the orbitals (6 atoms, 32 k-points, spin-polarised, light settings): 56 s on 4 vCPUs (Intel Xeon).", "Our DFT code, r²SCAN single point with independent-particle optics, 2 runs (6 atoms, 500 k-points, spin-polarised): 42 s (1 k-point for the optics, 26 empty bands) and 1.9 min (36 empty bands, k·p interpolation between the k-points) on 16 vCPUs.", "Together these used 2.9 vCPU-hours."]}}